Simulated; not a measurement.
{"formula": "AuInS2", "space_group": "P6_3/mmc", "property": "elastic stiffness", "method": {"name": "r²SCAN, from the stresses under strains of about 1% with the atoms relaxed, at 0 K", "program": "dft", "known_error": "In our tests of r²SCAN on semiconductors and insulators without moments, the bulk modulus was typically 6% from the measured one (167 crystals), and the shear modulus 4%, mostly too high (57)."}, "notes": ["The constants are the independent ones, in Voigt's notation, with x along a and y in the plane of a and b.", "The first three moduli are a polycrystal's, as Hill's means of Reuss's and Voigt's bounds, and they give the sound speeds and the Debye temperature. The hydrostatic bulk modulus is a single crystal's, in the limit of zero pressure. The minimum conductivity is Cahill's estimate of what vibrations alone would carry in the same solid fully disordered, at high temperature, and isn't the crystal's.", "An elastically stable crystal can still have unstable vibrations.", "The values leave out spin–orbit coupling.", "The remaining notes are on the crystal's structure and ground state.", "The gap in r²SCAN is typically 20 to 30% too narrow, by our tests."], "caution": "Some of these results are doubtful; see the notes after them.", "values": {"bulk_modulus_GPa": 68.7, "shear_modulus_GPa": 17.3, "young_modulus_GPa": 47.9, "poisson_ratio": 0.38, "elastically_stable": true, "elastic_constants_GPa": {"C11": 80.3, "C12": 37.5, "C13": 55.0, "C33": 251, "C44": 5.5}, "density_g_per_cm3": 6.55, "hydrostatic_bulk_modulus_GPa": 58.8, "bulk_modulus_bounds_GPa": [58.8, 78.5], "shear_modulus_bounds_GPa": [10.5, 24.1], "universal_anisotropy_index": 6.8, "bulk_over_shear_modulus": 3.97, "young_moduli_along_x_y_z_GPa": [58.8, 58.8, 200], "linear_compressibilities_along_x_y_z_per_TPa": [8.33, 8.33, 0.33], "longitudinal_sound_speed_km_per_s": 3.74, "transverse_sound_speed_km_per_s": 1.63, "mean_sound_speed_km_per_s": 1.84, "debye_temperature_K": 190, "minimum_lattice_thermal_conductivity_W_per_m_K": 0.47}, "structure": {"cell": {"a": 3.882, "c": 14.609}, "sites": [["Au", "2c", "1/3", "2/3", 0.25], ["In", "2a", 0, 0, 0], ["S", "4f", "1/3", "2/3", 0.0937]], "relaxed_in": "r²SCAN", "starting_structure": "a calculated one, made by putting other elements into a structure from the Materials Project or the Crystallography Open Database and relaxing it with the learned potential PET-OMat"}, "ground_state": {"method": "r²SCAN", "program": "dft", "energy_above_hull_meV_per_atom": 0, "magnetic_order": "none"}, "notes_on_the_results": {"notes": ["The crystal is so anisotropic that its polycrystal's shear modulus, and what follows from that, is only a rough guide."]}, "run_times": {"this_property": ["r²SCAN relaxation in a fixed cell for the elastic constants, 3 runs (8 atoms, 128 k-points): from 12 s (2 steps) to 15 s (3 steps) on 4 vCPUs (AMD EPYC), summing to 42 s.", "r²SCAN relaxation in a fixed cell for the elastic constants, 2 runs (8 atoms, 128 k-points, 3 steps): 10 to 11 s each on 16 vCPUs (AMD EPYC).", "Together these used 8.4 vCPU-minutes."]}}